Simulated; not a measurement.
{"material": "amorphous Ta₀.₉Nb₀.₁O₂.₅ on GaN", "family": "amorphous insulators on GaN and silicon carbide", "design": {"channel": "GaN", "host": "Ta", "guest": "Nb", "share": 0.1, "nitrogen": 0}, "what": "one cell of amorphous Ta₀.₉Nb₀.₁O₂.₅", "formula": "Nb3Ta25O70", "method": "Quenched from the melt with the learned potential PET-MAD, which also gave the vibrations, and relaxed with its cell in r²SCAN (our DFT code). The gap with vibrations is from one snapshot, so its difference from the gap at rest is noisy. A gap is at Γ. It passes over one filled level for every 20 anions, and up to as many empty ones that are spread over fewer than ten atoms. The optical permittivity is from r²SCAN in VASP.", "check_against_measurements": {"summary": "Barriers for holes were compared with 18 photoemission values from three groups, mostly of simple oxides on GaN. A change of insulator within one group's values was 0.63 eV off, against 1.03 eV for predicting no change, but among the metal oxides alone it was hardly better than predicting no change. Barriers for electrons failed the same check (1.6 eV off, no better than no change), and oxynitrides, the interface's own dipole and the other properties are unchecked.", "properties": {"barrier for holes": {"bar": "missed, with an error in a change of 0.63 eV, where 0.5 was allowed and predicting no change gives 1.03", "least_change_taken_as_resolved": "0.65 eV"}}, "failed": {"barrier for electrons": "an error in a change of 1.63 eV, against a bar of 0.50 and 1.60 for predicting no change"}}, "known_limit": "Against 12 measured cases on GaN and SiC, ten of this method's conduction edges were within about 0.8 eV, as often high as low. MgO's was about 3 eV too low, and that of an oxide of Al and Ti 1.5 eV too high. So a change in the barrier for electrons between insulators was no better than predicting none.", "caveats": ["By our own rule, a cell is partly crystallised if its cations' strongest Bragg peak is over half a perfect crystal's. Glassy ones have 0.15 to 0.4 of it, and some lie between.", "The hybrid's gaps of these glasses can miss those of real films by about 2 eV either way. Silica's is 9.9 eV against a measured 8.9 (Afanas'ev and Stesmans, 2000), and MgO's barriers on GaN are 2.3 eV for holes and 0.1 for electrons, against a measured 1.2 and 2.8 (Supardan and colleagues, 2019)."], "quench_ps": 14.1, "partly_crystallised": false, "density_g_cm3": 6.671, "optical_permittivity_zz": 4.221, "gap_ev": {"r2scan": 3.852, "hse06": 4.904, "dielectric_dependent_pbe0": 5.551, "dielectric_dependent_pbe0_with_vibrations": 5.316}, "cations": {"Nb": {"anions_around": 5.0, "median_bond_angstrom": 1.862}, "Ta": {"anions_around": 5.6, "median_bond_angstrom": 1.947}}, "largest_force_left_ev_angstrom": 0.025, "structure_from_learned_potential": {"lattice_angstrom": [[11.36, 0.0, 0.0], [0.0, 11.36, 0.0], [0.0, 0.0, 11.36]], "sites_fractional": [["Nb", 0.9449, 0.8809, 0.0834], ["Ta", 0.4005, 0.8994, 0.4284], ["Nb", 0.6401, 0.4092, 0.8825], ["O", 0.2762, 0.841, 0.7865], ["Ta", 0.7002, 0.8198, 0.876], ["O", 0.3624, 0.2249, 0.9251], ["O", 0.9427, 0.0505, 0.0585], ["Ta", 0.4112, 0.7558, 0.7282], ["O", 0.6013, 0.3687, 0.2235], ["O", 0.6108, 0.7166, 0.967], ["O", 0.6312, 0.6027, 0.3643], ["O", 0.3455, 0.354, 0.7454], ["O", 0.5615, 0.8109, 0.7638], ["Ta", 0.6872, 0.7457, 0.446], ["O", 0.8531, 0.1988, 0.323], ["O", 0.2969, 0.6665, 0.128], ["O", 0.7155, 0.5054, 0.7694], ["O", 0.9571, 0.5428, 0.7465], ["O", 0.3838, 0.6658, 0.9009], ["O", 0.6553, 0.9693, 0.9261], ["O", 0.269, 0.9873, 0.969], ["O", 0.4196, 0.5901, 0.6971], ["Ta", 0.8952, 0.8867, 0.6534], ["O", 0.3014, 0.7689, 0.3515], ["Ta", 0.3793, 0.1775, 0.7661], ["O", 0.9169, 0.2713, 0.114], ["Ta", 0.0683, 0.4746, 0.8444], ["Ta", 0.9078, 0.4549, 0.0698], ["O", 0.8973, 0.2582, 0.6057], ["O", 0.4907, 0.4657, 0.9175], ["O", 0.0246, 0.0994, 0.8145], ["O", 0.1265, 0.2008, 0.9955], ["O", 0.5538, 0.8225, 0.3994], ["O", 0.0645, 0.8857, 0.9652], ["O", 0.0453, 0.8748, 0.732], ["Ta", 0.9737, 0.7308, 0.4049], ["Ta", 0.834, 0.3435, 0.4534], ["O", 0.1342, 0.1757, 0.5448], ["O", 0.7853, 0.8658, 0.5231], ["O", 0.9569, 0.3567, 0.9222], ["Ta", 0.3472, 0.4968, 0.8169], ["O", 0.4752, 0.2151, 0.3696], ["O", 0.8392, 0.4856, 0.544], ["O", 0.6108, 0.2622, 0.8251], ["Ta", 0.3402, 0.9736, 0.1195], ["Ta", 0.4568, 0.6901, 0.0473], ["Ta", 0.0227, 0.2792, 0.2555], ["Ta", 0.9607, 0.1811, 0.961], ["O", 0.8072, 0.167, 0.8848], ["O", 0.7952, 0.4332, 0.3209], ["Ta", 0.0963, 0.0375, 0.4514], ["O", 0.3889, 0.7976, 0.5754], ["O", 0.7953, 0.9619, 0.7603], ["O", 0.8235, 0.7151, 0.3422], ["O", 0.003, 0.3414, 0.4054], ["O", 0.9706, 0.0254, 0.5788], ["Ta", 0.7509, 0.0821, 0.2629], ["Ta", 0.6722, 0.5179, 0.2329], ["O", 0.8273, 0.9452, 0.2138], ["O", 0.7974, 0.5683, 0.1318], ["O", 0.006, 0.5579, 0.9813], ["O", 0.6692, 0.0539, 0.3951], ["O", 0.5389, 0.5882, 0.1456], ["O", 0.2443, 0.0825, 0.7481], ["Ta", 0.4939, 0.2422, 0.2131], ["O", 0.9407, 0.7098, 0.5679], ["Ta", 0.8169, 0.5923, 0.6681], ["O", 0.207, 0.8993, 0.182], ["O", 0.4101, 0.9713, 0.2797], ["O", 0.1748, 0.2928, 0.1976], ["O", 0.0916, 0.3325, 0.7442], ["O", 0.1008, 0.6424, 0.3505], ["O", 0.4584, 0.2191, 0.6186], ["O", 0.0062, 0.4486, 0.1974], ["O", 0.0727, 0.1168, 0.3119], ["O", 0.7371, 0.399, 0.0076], ["O", 0.8307, 0.8113, 0.9921], ["Ta", 0.2649, 0.2886, 0.0468], ["Ta", 0.1958, 0.7372, 0.2356], ["Nb", 0.031, 0.1992, 0.6699], ["O", 0.2277, 0.4251, 0.952], ["O", 0.0199, 0.7757, 0.1906], ["O", 0.6729, 0.1116, 0.6436], ["O", 0.8125, 0.7469, 0.7566], ["O", 0.2435, 0.9748, 0.4624], ["O", 0.3656, 0.1401, 0.1341], ["O", 0.6825, 0.2824, 0.4807], ["Ta", 0.6744, 0.0956, 0.8075], ["Ta", 0.1616, 0.9494, 0.8367], ["O", 0.6807, 0.6614, 0.5853], ["Ta", 0.5685, 0.1564, 0.5147], ["O", 0.0278, 0.8826, 0.4077], ["O", 0.1954, 0.5627, 0.7811], ["O", 0.5, 0.0717, 0.8007], ["O", 0.6252, 0.1396, 0.1662], ["O", 0.3916, 0.3551, 0.1392], ["O", 0.4774, 0.0132, 0.5185], ["O", 0.4505, 0.8524, 0.0799]]}, "structure_after_r2scan": {"lattice_angstrom": [[11.007, -0.024, 0.032], [-0.024, 11.618, 0.058], [0.032, 0.058, 11.528]], "sites_fractional": [["Nb", 0.932, 0.8934, 0.0903], ["Ta", 0.4039, 0.9009, 0.426], ["Nb", 0.639, 0.3989, 0.8766], ["O", 0.2727, 0.8516, 0.7896], ["Ta", 0.6961, 0.8229, 0.8747], ["O", 0.3654, 0.2224, 0.9205], ["O", 0.8954, 0.0684, 0.082], ["Ta", 0.4024, 0.7627, 0.7271], ["O", 0.6025, 0.3671, 0.226], ["O", 0.6089, 0.7183, 0.9661], ["O", 0.6194, 0.6011, 0.3673], ["O", 0.3644, 0.3623, 0.747], ["O", 0.5559, 0.8151, 0.7647], ["Ta", 0.6864, 0.734, 0.4441], ["O", 0.8575, 0.2042, 0.3178], ["O", 0.289, 0.6715, 0.133], ["O", 0.7087, 0.5038, 0.7686], ["O", 0.9519, 0.5318, 0.7539], ["O", 0.3774, 0.6627, 0.906], ["O", 0.65, 0.9704, 0.9204], ["O", 0.2807, 0.9859, 0.9675], ["O", 0.4194, 0.5994, 0.7001], ["Ta", 0.9016, 0.8801, 0.6591], ["O", 0.2998, 0.7784, 0.351], ["Ta", 0.3857, 0.1871, 0.7603], ["O", 0.9192, 0.274, 0.1142], ["Ta", 0.0699, 0.4617, 0.8451], ["Ta", 0.9067, 0.4464, 0.0701], ["O", 0.8993, 0.257, 0.607], ["O", 0.4947, 0.4668, 0.9206], ["O", 0.021, 0.1034, 0.8147], ["O", 0.1259, 0.1814, 0.0006], ["O", 0.5605, 0.8249, 0.3981], ["O", 0.0509, 0.9361, 0.9737], ["O", 0.0426, 0.8801, 0.7483], ["Ta", 0.9684, 0.7388, 0.4253], ["Ta", 0.839, 0.3518, 0.46], ["O", 0.1353, 0.1718, 0.5432], ["O", 0.8114, 0.8449, 0.5109], ["O", 0.9606, 0.3429, 0.9243], ["Ta", 0.3529, 0.5024, 0.8168], ["O", 0.4738, 0.2102, 0.3645], ["O", 0.8389, 0.4867, 0.5521], ["O", 0.5991, 0.2563, 0.816], ["Ta", 0.3479, 0.9721, 0.1221], ["Ta", 0.4535, 0.6899, 0.0493], ["Ta", 0.0227, 0.2817, 0.2577], ["Ta", 0.9557, 0.1752, 0.967], ["O", 0.8041, 0.1649, 0.8775], ["O", 0.7939, 0.4406, 0.3318], ["Ta", 0.0959, 0.0379, 0.4496], ["O", 0.3881, 0.804, 0.5755], ["O", 0.7868, 0.9551, 0.7525], ["O", 0.8281, 0.699, 0.3454], ["O", 0.009, 0.3422, 0.4078], ["O", 0.9723, 0.0161, 0.579], ["Ta", 0.7644, 0.0839, 0.2512], ["Ta", 0.6666, 0.5146, 0.2386], ["O", 0.826, 0.9325, 0.2273], ["O", 0.7902, 0.5546, 0.1301], ["O", 0.0064, 0.544, 0.9795], ["O", 0.6775, 0.0655, 0.383], ["O", 0.5344, 0.588, 0.1474], ["O", 0.2416, 0.096, 0.7502], ["Ta", 0.4976, 0.2365, 0.2106], ["O", 0.9574, 0.7053, 0.5878], ["Ta", 0.8164, 0.593, 0.6741], ["O", 0.2077, 0.9072, 0.1822], ["O", 0.4189, 0.9726, 0.2777], ["O", 0.177, 0.2887, 0.1919], ["O", 0.0987, 0.3287, 0.741], ["O", 0.0902, 0.6559, 0.3507], ["O", 0.453, 0.2168, 0.6065], ["O", 0.0027, 0.4454, 0.2008], ["O", 0.0746, 0.1189, 0.3134], ["O", 0.7384, 0.3874, 0.9989], ["O", 0.828, 0.8204, 0.9918], ["Ta", 0.2678, 0.2809, 0.0425], ["Ta", 0.1887, 0.746, 0.2372], ["Nb", 0.036, 0.198, 0.6707], ["O", 0.2261, 0.4135, 0.9477], ["O", 0.022, 0.7816, 0.168], ["O", 0.6762, 0.1119, 0.6368], ["O", 0.8096, 0.7439, 0.7606], ["O", 0.2484, 0.9797, 0.4617], ["O", 0.3684, 0.1373, 0.1309], ["O", 0.6857, 0.2828, 0.4805], ["Ta", 0.6724, 0.0918, 0.7989], ["Ta", 0.1634, 0.9691, 0.8462], ["O", 0.6784, 0.6623, 0.5877], ["Ta", 0.5721, 0.1551, 0.5075], ["O", 0.0351, 0.8834, 0.3987], ["O", 0.1934, 0.5573, 0.7816], ["O", 0.4952, 0.0684, 0.789], ["O", 0.6316, 0.1412, 0.1597], ["O", 0.3982, 0.347, 0.1287], ["O", 0.4862, 0.0115, 0.5129], ["O", 0.4544, 0.8483, 0.0837]]}, "run_times": ["r²SCAN and HSE06 on the channel's crystal in our DFT code (4 atoms): 11 s on 16 vCPUs (Intel Xeon).", "melt, quench and vibrations of the glass with PET-MAD, 6 runs (98 atoms): 965 to 2,458 s each on 4 vCPUs (AMD EPYC, Intel Xeon).", "r²SCAN relaxation of the glass in our DFT code, 6 runs (98 atoms): 195 to 579 s each on 16 vCPUs (AMD EPYC, Intel Xeon).", "levels of the glass in our DFT code, once with HSE06 and twice with dielectric-dependent PBE0, 6 runs (98 atoms): 255 to 442 s each on 16 vCPUs (AMD EPYC, Intel Xeon).", "melt and quench of the insulator on the channel with PET-MAD, 10 runs (282 atoms): 638 to 1,809 s each on 16 vCPUs (AMD EPYC, Intel Xeon).", "r²SCAN relaxation of the stack in our DFT code, 10 runs (372 atoms): 343 to 1,352 s each on 16 vCPUs (AMD EPYC, Intel Xeon)."]}